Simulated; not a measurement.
{"formula": "In2AsP", "space_group": "I-42d", "property": "point defect", "of": {"defect": "As vacancy"}, "method": {"name": "DD-RSH-CAM supercell at one k-point, with the atoms held where r²SCAN+rVV10 left them after a search in PBEsol, and corrected for its size", "program": "VASP 6.6.1, with our DFT code for the band gap and the permittivities, our DFT code for the step to the valence-band top, and pydefect 0.10.1 for the correction", "known_error": "Seven anion vacancies' levels were 0.2 eV from measured ones on average. Any check of this hybrid's levels against measurement, here or in the notes, used r²SCAN's step from the supercell's highest filled level to the valence-band top. None was repeated with the hybrid's own step, which is used here. That step is calculated in our DFT code, and is taken to be the same in VASP."}, "notes": ["Charges from +3 to −3 were calculated, in a supercell of 48 atoms whose images lie 11.2 Å apart. There, at one mean-value k-point, away from Γ, VASP relaxed 19 defect structures with PBEsol, and then, with r²SCAN+rVV10, the best at each charge that the defect held. A relaxation stops, often at its first step in the second functional, once it is predicted to gain under 4 meV more in the first or 8 meV in the second, and that gain is counted. One that runs out of steps may have up to 50 meV left. The size correction (after Kumagai and Oba) uses a static permittivity of 13.9."], "caution": "Some of these results are doubtful; see the notes after them.", "structure": {"cell": {"a": 5.984, "c": 11.958}, "sites": [["In", "8d", 0.2606, 0.25, 0.125], ["As", "4a", 0, 0, 0], ["P", "4b", 0, 0, 0.5]], "relaxed_in": "r²SCAN+rVV10", "starting_structure": "a calculated one from the Alexandria database"}, "values": {"host_band_gap_eV": 0.97, "stable_charges": [3, 1, -1], "further_charges_may_be_stable": true, "transition_levels": [{"charges": "+3/+1", "above_valence_band_eV": 0.1, "below_conduction_band_eV": 0.87}, {"charges": "+1/-1", "above_valence_band_eV": 0.89, "below_conduction_band_eV": 0.08}]}, "ground_state": {"method": "r²SCAN+rVV10", "program": "our DFT code", "energy_above_hull_meV_per_atom": 2, "magnetic_order": "none"}, "notes_on_the_results": {"notes": ["VASP then ran DD-RSH-CAM on five of the defect's structures and on the perfect cell, with the atoms held. Those are the states that were stable in r²SCAN or might become so, and the hybrid hasn't tested any other charge. The valence-band top is the perfect cell's highest level, moved by DD-RSH-CAM's own step from its k-point to the true top, and the gap of 1.0 eV is DD-RSH-CAM's by our DFT code. The step from the perfect cell's highest filled level to the valence-band top is 0.19 eV, by two DD-RSH-CAM runs in our DFT code on r²SCAN+rVV10's structures: the perfect supercell at its one k-point, and the crystal's own cell on a k-mesh. Having only one k-point shifts that level, usually downwards through the exact exchange, and counting the step from it cancels that error. DD-RSH-CAM's share of exact exchange falls from 100% at short range to 9% at long range, which is the inverse of the crystal's electronic permittivity, and is half way between at 0.4 Å.", "As the Fermi level rises through the gap, the defect's charge goes from +3 to +1, then −1. (+3/+1) lies 0.10 eV above the valence-band top and 0.87 eV below the conduction-band bottom. It takes more than one electron at once (negative U), and there the charge +2 lies 0.20 eV higher. (+1/−1) lies 0.89 eV above the valence-band top and 0.08 eV below the conduction-band bottom. It takes more than one electron at once, but there the charge 0 lies 0.07 eV higher by a hydrogen-like estimate, so near that a negative U isn't shown.", "Counting from the valence-band top, the study from r²SCAN+rVV10's energies, in HSE06's gap of 0.9 eV, has (+1/−1) at 0.75 eV. That puts (+1/−1) 0.16 eV below HSE06's conduction-band bottom.", "At a charge of +3, its 4 nearest In (at first 2.63 Å away) move about 0.5 Å outwards. At a charge of +1, its 4 nearest In (at first 2.63 Å away) move by up to 0.4 Å outwards and 0.5 Å inwards. At a charge of −1, its 4 nearest In (at first 2.63 Å away) move about 0.4 Å inwards.", "That near the valence-band top, and at so high a charge, (+3/+1) may not lie in the gap at all, given the error of the correction for the cell's size.", "The level (+1/−1) lies so near the conduction-band bottom that the charge −1 may not be stable.", "The remaining notes are on the crystal's structure and ground state.", "At its size, the gap in r²SCAN+rVV10 is typically 20 to 40% too narrow, by our tests, and can be under half the real one."]}, "run_times": {"this_property": ["Our DFT code, r²SCAN DFPT permittivity and Born charges with their ground state (8 atoms, 200 k-points, further k-points of its own for the field's response): 31 s on 16 vCPUs (AMD EPYC).", "Our DFT code, RPA@r²SCAN dielectric matrix at one q-point with its ground state (8 atoms, 4 k-points, 893 empty bands, 150 eV screening cutoff): 21 s on 16 vCPUs (AMD EPYC).", "Our DFT code, DD-RSH-CAM single point (8 atoms, 75 k-points): 63 s on 16 vCPUs (Intel Xeon).", "Our DFT code, r²SCAN single point, 2 runs (8 atoms): 8 s (75 k-points) and 11 s (200 k-points) on 4 vCPUs (AMD EPYC).", "Our DFT code, r²SCAN single point with band energies, 3 runs (8 atoms): from 8 s (147 k-points, bands at 3 k-points) to 22 s (147 k-points, bands at 70 k-points) on 4 vCPUs (AMD EPYC), summing to 42 s.", "Our DFT code, HSE06 single point (8 atoms, 75 k-points): 27 s on 16 vCPUs (AMD EPYC).", "Our DFT code, r²SCAN DFPT Γ-point phonons, permittivity and Born charges with their ground state (8 atoms, 200 k-points, further k-points of its own for the field's response): 44 s on 16 vCPUs (AMD EPYC).", "pydefect, finite-size charge corrections, 26 runs: 1 to 3 s each on 4 vCPUs, summing to 52 s.", "Our DFT code, DD-RSH-CAM single point of the perfect supercell for the step to the valence-band top (48 atoms, 1 k-point): 18 s on 16 vCPUs (Intel Xeon).", "Our DFT code, DD-RSH-CAM single point with band edges for the step to the valence-band top (8 atoms, 125 k-points): 19 s on 16 vCPUs (Intel Xeon).", "Its runs, timed or not, include those on the perfect crystal, and the semilocal search for the defect's structures."]}}